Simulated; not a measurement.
{"material": "amorphous SiO₂/largely crystalline HfO₂ with an oxide layer of 75% Gd and 25% Mg", "family": "dipole layers between amorphous silica and largely crystalline hafnia", "design": {"dopant": "Gd", "codopant": "Mg", "share": 25}, "added_cations_1e14_per_cm2": {"Gd": 5.44, "Mg": 1.81}, "method": "Learned potentials made this structure. NEP89 quenched the two films, and PET-MAD relaxed them, and then, with every mass set to 25 u, melted the middle of the stack at 5000 K, held it at 3200 K for 4.5 ps, cooled it to 1400 K in 9 ps and then to 100 K, and relaxed it. r²SCAN in VASP at 420 eV (PAW, Γ point, dipole correction) then relaxed it for up to 12 steps, towards 0.12 eV/Å. Atoms tagged 0 stayed where the potentials put them, and those tagged 2 moved as one body. A threshold shift is the vacuum step of a blank, which is the same stack with a layer of HfO₂, less this stack's. The learned potential is poor for open 4f shells, so it melted Y in place of Gd, and only the DFT relaxation tells the two apart. There Gd is trivalent, with its 4f electrons held in the core, so their levels are left out of the gap. Our DFT code has no PAW file of Eu, Gd or Yb with 4f in the core, so VASP calculated these cells. The undoped ones are our DFT code's.", "check_against_measurements": "This method missed its check: for six elements, differences between mean shifts were 0.32 V off, where 0.25 was allowed and predicting no change gives 0.44. That supports a large change's direction, and not its size. The other quantities are unchecked. Measured with Gd alone, in other stacks: about −0.35 V from a cap of unknown dose, though +0.11 V without the gate's silicon overlayer (Caraveo-Frescas et al., Applied Physics Letters, 2012).", "limits": "There is no silicon channel, gate metal or fixed charge, and the layer was put at the interface by hand. The potentials have no explicit long-range electrostatics. PET-MAD's energies favour large dipoles more than r²SCAN's do, so it probably exaggerates differences between layers. The slab's free faces can set its gap. The melt's height is fixed by an assumed volume for each oxide, which the added thickness mostly repeats.", "note": "This is one small glass. Its step scatters from glass to glass by 0.6 to 1.2 V, depending on the layer, so only the mean of many is a prediction. A state's shares are of its weight inside VASP's PAW spheres, and another division would give other shares.", "zero_of_the_shifts": "The blank only adds HfO₂ to HfO₂, which should shift nothing, yet its vacuum step lies 0.26 ± 0.05 V from that of the stack with no layer, for an unknown cause. So the zero of these shifts is unsure by about that much, and those from the blank were mostly more negative than the measured ones.", "threshold_shift_of_all_cells_V": {"mean": -0.456, "standard_error": 0.075, "cells": 126, "mean_from_the_stack_with_no_layer": -0.186}, "r2SCAN": {"vacuum_step_hafnia_less_silica_eV": -0.806, "slab_gap_eV": 3.351, "highest_filled_state_shares": {"O": 0.87, "Si": 0.0, "Hf": 0.0, "Gd": 0.13, "Mg": 0.0}, "lowest_empty_state_shares": {"O": 0.35, "Si": 0.17, "Hf": 0.23, "Gd": 0.24, "Mg": 0.01}, "threshold_shift_V": -0.193, "largest_force_left_eV_per_angstrom": 0.306, "dopants": {"Gd": {"effective_coordination_number": 5.33, "oxygen_bond_angstrom": 2.28, "share_of_its_oxygens_on_Si": 0.45, "share_of_its_oxygens_on_Hf": 0.65}, "Mg": {"effective_coordination_number": 4.56, "oxygen_bond_angstrom": 2.045, "share_of_its_oxygens_on_Si": 0.55, "share_of_its_oxygens_on_Hf": 0.45}}, "Si_O_Si_bridges": 41, "oxygens_on_one_Si": 14, "O_O_bonds": 0}, "structure_from_the_learned_potentials": {"cell_angstrom": [10.5, 10.5, 29.0], "elements": "O O Si Si Si Si O Si O O O Si O O O O O O O O Si Si Si Si O O O O O O O Si O O O O O O Si O Si O O O Si Si Si Si O O Si Si Si O O O Si O O O O O O Si Si Si O O O O O O Hf O O O Hf O Hf O O Hf Hf O Hf O O O O Hf O Hf Hf O O O O O O O O O O O O O O O O Hf O O Hf Hf O Hf O O O O Hf Hf Hf O Hf Hf Hf Hf O O O O O O Hf O O O O Hf Hf O O Hf Gd O O Mg Gd O O Mg O O O O Gd O O O Gd Gd Gd", "tags": "0100001111100111010100100100001000100110110110111110111110110001001100001121112222212221222111221122212121111112122221121212122112112221121121211111111111111111111", "positions_angstrom": [[1.488, 1.186, 7.03], [4.205, 1.357, 10.236], [5.208, 3.607, 6.374], [2.001, 6.512, 8.595], [0.108, 1.765, 7.724], [2.524, 10.424, 6.804], [0.426, 3.336, 11.083], [7.949, 0.669, 11.952], [2.855, 7.912, 13.394], [3.69, 10.284, 12.624], [7.95, 0.141, 13.484], [10.142, 4.735, 8.024], [2.964, 9.984, 8.323], [9.396, 8.101, 10.298], [4.654, 9.145, 9.86], [3.472, 5.269, 18.066], [0.076, 7.246, 5.23], [8.374, 6.922, 12.457], [6.92, 10.474, 6.242], [5.114, 7.946, 12.029], [5.449, 0.636, 6.576], [6.545, 5.991, 6.516], [5.212, 7.65, 10.347], [3.738, 6.014, 6.239], [5.057, 3.62, 7.99], [5.739, 3.632, 10.352], [7.717, 6.801, 5.76], [5.443, 2.107, 5.897], [2.614, 6.814, 5.406], [1.752, 9.341, 5.872], [2.302, 7.024, 10.068], [5.653, 4.68, 9.054], [9.348, 0.839, 7.215], [1.266, 7.563, 7.599], [6.807, 7.697, 10.03], [9.539, 5.99, 7.204], [3.376, 6.123, 7.824], [5.147, 8.974, 14.382], [9.706, 4.376, 10.844], [9.103, 8.836, 6.345], [4.141, 8.786, 13.121], [0.317, 1.479, 9.314], [10.342, 3.314, 7.244], [8.486, 3.975, 11.758], [5.259, 2.276, 11.115], [9.23, 7.217, 6.16], [2.949, 1.216, 12.679], [3.588, 6.242, 16.744], [4.97, 6.018, 10.037], [9.183, 4.402, 9.293], [0.333, 1.747, 10.916], [4.172, 0.146, 9.202], [0.672, 5.79, 16.322], [10.401, 5.804, 11.223], [10.254, 6.765, 15.414], [0.379, 7.863, 12.592], [9.756, 7.242, 11.652], [7.96, 9.428, 8.44], [9.421, 1.189, 11.521], [1.652, 1.167, 11.696], [6.523, 4.466, 5.948], [3.907, 4.44, 5.811], [3.986, 0.092, 6.057], [7.975, 8.778, 9.904], [1.427, 7.761, 5.982], [8.323, 10.082, 7.013], [6.63, 1.592, 11.639], [8.42, 4.618, 15.525], [5.176, 6.732, 6.049], [1.083, 5.178, 8.635], [6.45, 5.825, 8.166], [5.37, 0.556, 8.196], [8.52, 9.871, 18.874], [2.113, 6.556, 16.128], [7.458, 4.41, 21.947], [4.146, 8.802, 19.601], [7.504, 6.791, 19.407], [9.29, 8.091, 19.539], [7.459, 8.191, 23.326], [0.463, 6.945, 21.745], [3.958, 4.416, 21.957], [5.709, 5.527, 22.23], [3.956, 8.194, 23.332], [1.775, 7.957, 18.746], [5.709, 0.283, 22.239], [0.458, 4.415, 21.956], [9.208, 1.645, 23.719], [7.07, 0.864, 18.966], [2.207, 1.65, 23.726], [3.958, 2.946, 23.35], [5.708, 1.647, 23.717], [0.376, 6.763, 19.578], [2.836, 9.665, 18.411], [2.075, 9.766, 16.374], [2.208, 9.342, 23.763], [2.208, 4.095, 23.77], [6.976, 8.558, 18.496], [4.53, 0.038, 17.488], [9.205, 4.091, 23.768], [0.461, 9.669, 21.947], [3.951, 1.697, 21.763], [5.104, 2.68, 19.166], [2.207, 6.9, 23.71], [9.427, 0.624, 20.159], [7.457, 1.693, 21.761], [2.515, 1.671, 14.212], [0.155, 10.278, 14.647], [9.704, 2.912, 18.774], [4.226, 7.569, 17.374], [9.477, 3.522, 16.852], [0.761, 4.217, 15.993], [3.946, 6.945, 21.746], [8.75, 0.082, 15.456], [0.46, 8.192, 23.331], [5.71, 9.338, 23.758], [2.208, 0.288, 22.244], [7.458, 9.665, 21.94], [2.078, 3.174, 19.89], [2.006, 0.233, 19.908], [3.956, 9.67, 21.947], [6.344, 4.62, 16.152], [0.458, 2.946, 23.351], [3.828, 6.903, 19.617], [9.209, 6.895, 23.698], [0.744, 1.799, 19.621], [9.208, 5.526, 22.23], [2.208, 5.532, 22.235], [3.391, 3.249, 18.436], [9.068, 5.574, 20.092], [5.711, 4.092, 23.769], [4.489, 5.516, 15.671], [6.894, 0.495, 16.18], [5.706, 6.898, 23.697], [0.46, 1.697, 21.764], [7.458, 2.944, 23.347], [2.147, 5.888, 20.206], [7.287, 6.019, 17.547], [9.207, 9.336, 23.756], [9.883, 1.882, 15.883], [1.345, 0.996, 15.786], [9.21, 0.282, 22.24], [4.637, 3.054, 16.612], [7.456, 6.939, 21.743], [5.819, 1.581, 17.477], [7.692, 2.747, 19.742], [9.558, 10.191, 17.297], [2.709, 5.053, 13.016], [8.373, 6.779, 15.995], [1.132, 8.33, 14.635], [1.912, 1.816, 17.641], [7.34, 3.182, 17.412], [2.055, 6.495, 11.932], [6.054, 3.862, 14.316], [7.627, 9.795, 11.138], [6.832, 6.499, 14.77], [5.685, 6.012, 20.014], [7.097, 8.351, 13.469], [8.013, 8.696, 15.481], [10.5, 5.751, 17.806], [4.156, 2.382, 12.383], [3.758, 3.884, 14.202], [7.696, 4.945, 13.424], [5.837, 8.936, 16.571]]}, "structure_after_r2SCAN": {"cell_angstrom": [10.5, 10.5, 29.0], "elements": "O O Si Si Si Si O Si O O O Si O O O O O O O O Si Si Si Si O O O O O O O Si O O O O O O Si O Si O O O Si Si Si Si O O Si Si Si O O O Si O O O O O O Si Si Si O O O O O O Hf O O O Hf O Hf O O Hf Hf O Hf O O O O Hf O Hf Hf O O O O O O O O O O O O O O O O Hf O O Hf Hf O Hf O O O O Hf Hf Hf O Hf Hf Hf Hf O O O O O O Hf O O O O Hf Hf O O Hf Gd O O Mg Gd O O Mg O O O O Gd O O O Gd Gd Gd", "tags": "0100001111100111010100100100001000100110110110111110111110110001001100001121112222212221222111221122212121111112122221121212122112112221121121211111111111111111111", "positions_angstrom": [[1.488, 1.186, 7.03], [4.118, 1.409, 10.172], [5.208, 3.607, 6.374], [2.001, 6.512, 8.595], [0.108, 1.765, 7.724], [2.524, 10.424, 6.804], [0.391, 3.399, 11.07], [7.878, 0.757, 11.865], [2.735, 8.003, 13.342], [3.579, 10.363, 12.543], [7.788, 0.361, 13.422], [10.142, 4.735, 8.024], [2.964, 9.984, 8.323], [9.347, 8.082, 10.192], [4.639, 9.179, 9.872], [3.082, 5.604, 17.992], [0.076, 7.246, 5.23], [8.299, 7.098, 12.414], [6.92, 10.474, 6.242], [5.01, 7.987, 12.012], [5.449, 0.636, 6.576], [6.545, 5.991, 6.516], [5.152, 7.662, 10.347], [3.738, 6.014, 6.239], [5.057, 3.62, 7.99], [5.688, 3.674, 10.359], [7.717, 6.801, 5.76], [5.443, 2.107, 5.897], [2.614, 6.814, 5.406], [1.752, 9.341, 5.872], [2.307, 7.036, 10.065], [5.653, 4.68, 9.054], [9.348, 0.839, 7.215], [1.266, 7.563, 7.599], [6.748, 7.729, 10.04], [9.539, 5.99, 7.204], [3.376, 6.123, 7.824], [5.0, 9.131, 14.308], [9.662, 4.427, 10.853], [9.103, 8.836, 6.345], [4.019, 8.865, 13.052], [0.292, 1.517, 9.302], [10.342, 3.314, 7.244], [8.433, 4.011, 11.759], [5.16, 2.313, 11.064], [9.23, 7.217, 6.16], [2.848, 1.296, 12.624], [3.289, 6.535, 16.67], [4.944, 6.032, 10.017], [9.166, 4.44, 9.292], [0.274, 1.815, 10.885], [4.172, 0.146, 9.202], [0.343, 6.183, 16.261], [10.322, 5.863, 11.259], [10.036, 7.016, 15.114], [0.317, 8.049, 12.446], [9.69, 7.331, 11.598], [7.96, 9.428, 8.44], [9.343, 1.279, 11.451], [1.574, 1.196, 11.628], [6.523, 4.466, 5.948], [3.907, 4.44, 5.811], [3.986, 0.092, 6.057], [7.93, 8.785, 9.891], [1.427, 7.761, 5.982], [8.323, 10.082, 7.013], [6.532, 1.593, 11.496], [8.279, 5.044, 15.501], [5.176, 6.732, 6.049], [1.083, 5.178, 8.635], [6.45, 5.825, 8.166], [5.37, 0.556, 8.196], [8.076, 10.416, 18.782], [1.824, 6.873, 16.05], [7.026, 4.971, 21.803], [3.724, 9.293, 19.436], [7.121, 7.348, 19.358], [8.86, 8.656, 19.47], [7.027, 8.752, 23.182], [0.031, 7.505, 21.601], [3.526, 4.977, 21.813], [5.277, 6.088, 22.086], [3.525, 8.755, 23.188], [1.331, 8.574, 18.624], [5.277, 0.844, 22.095], [0.026, 4.976, 21.812], [8.776, 2.206, 23.575], [6.652, 1.42, 18.815], [1.775, 2.211, 23.582], [3.526, 3.507, 23.206], [5.277, 2.208, 23.572], [-0.03, 7.381, 19.45], [2.419, 10.243, 18.336], [1.859, 10.105, 16.241], [1.777, 9.903, 23.619], [1.776, 4.656, 23.625], [6.556, 9.085, 18.486], [4.197, 0.465, 17.41], [8.773, 4.651, 23.624], [0.029, 10.23, 21.802], [3.519, 2.258, 21.619], [4.749, 3.226, 18.94], [1.775, 7.461, 23.566], [9.028, 1.08, 20.057], [7.025, 2.253, 21.617], [2.332, 1.784, 14.105], [-0.14, 10.524, 14.616], [9.227, 3.344, 18.65], [3.951, 7.848, 17.3], [9.116, 3.753, 16.715], [0.453, 4.57, 16.263], [3.514, 7.506, 21.602], [8.459, 0.426, 15.408], [0.028, 8.753, 23.187], [5.278, 9.899, 23.614], [1.776, 0.849, 22.1], [7.026, 10.226, 21.796], [1.557, 3.666, 19.641], [1.634, 0.767, 19.895], [3.525, 10.23, 21.802], [6.192, 5.264, 16.02], [0.026, 3.506, 23.207], [3.428, 7.4, 19.485], [8.778, 7.456, 23.554], [0.278, 2.236, 19.495], [8.776, 6.087, 22.086], [1.776, 6.093, 22.091], [2.948, 3.616, 18.27], [8.668, 6.127, 19.968], [5.28, 4.653, 23.625], [4.232, 5.78, 15.637], [6.591, 0.922, 16.064], [5.275, 7.459, 23.553], [0.028, 2.258, 21.62], [7.026, 3.504, 23.203], [1.713, 6.455, 20.05], [6.961, 6.566, 17.477], [8.775, 9.896, 23.612], [9.573, 2.241, 15.596], [1.056, 1.27, 15.658], [8.778, 0.843, 22.095], [3.84, 3.132, 16.459], [7.025, 7.5, 21.598], [5.42, 2.035, 17.268], [7.107, 3.4, 19.591], [9.229, 10.742, 17.279], [2.436, 5.154, 13.073], [8.282, 7.198, 16.052], [0.965, 8.604, 14.51], [1.408, 1.986, 17.582], [6.904, 3.671, 17.192], [1.939, 6.606, 11.94], [5.91, 4.189, 14.317], [7.64, 9.816, 11.136], [6.713, 6.795, 14.723], [5.281, 6.525, 19.902], [7.003, 8.593, 13.424], [7.776, 9.043, 15.517], [10.022, 6.574, 17.612], [4.071, 2.449, 12.332], [3.624, 3.985, 14.186], [7.644, 5.136, 13.367], [5.499, 9.341, 16.545]]}, "run_times": ["melt and quench of 2 cells with the learned potential PET-MAD, 64 runs (163 atoms): 2,871 to 4,697 s each on 4 vCPUs (AMD EPYC).", "r²SCAN relaxation in VASP, 126 runs (163 atoms): 988 to 4,144 s each on 16 vCPUs (AMD EPYC, Intel Xeon).", "HSE06 single point in VASP, 4 runs (163 atoms): 1,244 to 1,640 s each on 16 vCPUs (AMD EPYC, Intel Xeon)."]}